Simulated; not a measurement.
{"formula": "Cs3KRu2O8", "space_group": "P-3m1", "property": "effective masses", "method": {"name": "r²SCAN without spin–orbit coupling or phonons, as the bare bands' conductivity masses, averaged over each edge's carriers at 300 K", "program": "The DFT code and BoltzTraP2 26.3.1"}, "notes": ["A carrier's mass is the harmonic mean over directions.", "The distance to the next band is the least at one k-point, among the states within 0.1 eV of the edge.", "The masses are averaged over magnetic domains.", "The moments are held in their order, which a real crystal may have lost at 300 K. Another order, even of nearly the same energy, can halve or double a heavy mass.", "Values are capped at 50 mₑ. A heavier mass is only rough, and the interpolation's noise can make it far too light.", "The remaining notes are on the crystal's structure and ground state.", "r²SCAN can choose the wrong magnetic order, or give one to a crystal that really has none."], "caution": "Some of these results are doubtful; see the notes after them.", "structure": {"cell": {"a": 6.419, "c": 8.386}, "sites": [["Cs", "1a", 0, 0, 0], ["Cs", "2d", "1/3", "2/3", 0.3405], ["K", "1b", 0, 0, 0.5], ["Ru", "2d", "1/3", "2/3", 0.7859], ["O", "2d", "1/3", "2/3", 0.9941], ["O", "6i", 0.1854, 0.8146, 0.7041]], "relaxed_in": "r²SCAN", "starting_structure": "a calculated one from the Alexandria database"}, "values": {"electron_mass_mₑ": 20, "electron_masses_by_direction_mₑ": {"in the ab plane": 14, "along c": "over 50"}, "electron_density_of_states_mass_mₑ": 17, "effective_density_of_conduction_states_at_300_K_per_cm3": 1.7e+21, "distance_to_the_next_conduction_band_of_its_spin_eV": 0.01, "hole_mass_mₑ": 27, "hole_masses_by_direction_mₑ": {"in the ab plane": 21, "along c": "over 50"}, "hole_density_of_states_mass_mₑ": 18, "effective_density_of_valence_states_at_300_K_per_cm3": 1.9e+21, "distance_to_the_next_valence_band_of_its_spin_eV": 0.0}, "ground_state": {"method": "r²SCAN", "program": "dft", "energy_above_hull_meV_per_atom": 1, "magnetic_order": "antiferromagnetic"}, "notes_on_the_results": {"notes": ["Electrons: 14.5 mₑ in the ab plane and 75 along c, with a harmonic mean of 19.9. Their density-of-states mass, with all bands and valleys, is 16.7 mₑ. At the edge's own wavevector, the next band of its spin lies 0.07 eV higher. Among the states within 0.1 eV of the edge, that vertical distance falls to about 0.01 eV.", "Holes: 21.1 mₑ in the ab plane and 55 along c, with a harmonic mean of 26.5. Their density-of-states mass, with all bands and valleys, is 17.6 mₑ. At the edge's own wavevector, the next band of its spin lies 0.08 eV lower. Among the states within 0.1 eV of the edge, that vertical distance falls to zero.", "The gap of these bands, 1.35 eV, is well under HSE06's, 2.67, so their edges may be other states than the real ones, or have other shapes.", "The magnetic cell is twice as large as the crystal's primitive cell. That folds the bands, so the next band can be the same one, brought from another wavevector.", "The remaining notes are on the crystal's structure and ground state.", "Without a U, the gap in r²SCAN of a compound with moments on an open d shell can be several times too narrow.", "The ground state leaves out spin–orbit coupling, which is strong on Ru, and can change or remove the moments, and with them the order and any gap."], "on_the_method": {"known_error": "We have no test on magnets or on bands as narrow as its electrons' and holes', whose masses depend strongly on the functional, and whose real carriers often hop as small polarons."}}, "run_times": {"this_property": ["r²SCAN single point with band energies, 5 runs (28 atoms, 72 k-points, spin-polarised): from 33 s (bands at 2 k-points) to 3.5 min (bands at 320 k-points) on 16 vCPUs (Intel Xeon), summing to 11 min.", "BoltzTraP2, band interpolation and Boltzmann transport (28 atoms, 16 bands, 183 irreducible k-points): 6 s on 4 vCPUs (AMD EPYC).", "Together these used 2.8 vCPU-hours."]}}